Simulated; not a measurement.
{"formula": "Sr3CoRuO6", "space_group": "C2/c", "property": "band gap", "method": {"name": "HSE06, without phonons or spin–orbit coupling", "program": "dft", "known_error": "In our tests on 44 magnetic insulators of 3d metals, HSE06 missed the measured gap, mostly an edge of absorption, by 0.7 eV on average, and was usually too wide."}, "notes": ["Whether the gap is direct is judged in the zone of the magnetic cell, which is twice as large as the crystal's primitive cell and folds its bands.", "An atomic sphere holds only a third to three quarters of a 4d or 5d ion's spin.", "The remaining notes are on the crystal's structure and ground state.", "r²SCAN+U can choose the wrong magnetic order, or give one to a crystal that really has none."], "caution": "Some of these results are doubtful; see the notes after them.", "structure": {"cell": {"a": 9.112, "b": 9.638, "c": 6.797, "beta": 92.64}, "sites": [["Sr", "4e", 0, 0.1148, 0.25], ["Sr", "8f", 0.1832, 0.4323, 0.3898], ["Co", "4e", 0, 0.7638, 0.25], ["Ru", "4c", 0.25, 0.25, 0], ["O", "8f", 0.0696, 0.3484, 0.0548], ["O", "8f", 0.1223, 0.0869, 0.9082], ["O", "8f", 0.2144, 0.3141, 0.7143]], "relaxed_in": "r²SCAN+U (U = 2.3 eV on Co)", "starting_structure": "a calculated one from the Materials Project"}, "values": {"band_gap_eV": 2.15, "gap_type": "indirect", "least_direct_gap_eV": 2.22, "sizes_of_the_largest_moments_within_atomic_spheres_μB": {"Co": 2.63, "Ru": 1.14, "O": 0.16}}, "ground_state": {"method": "r²SCAN+U", "program": "dft", "energy_above_hull_meV_per_atom": 0, "band_gap_eV": 0.7, "magnetic_order": "antiferromagnetic"}, "notes_on_the_results": {"notes": ["HSE06 can hold up moments and open a false gap in a compound of a 4d or 5d metal that is really a metal, as many ruthenates and molybdates are.", "The remaining notes are on the crystal's structure and ground state.", "The crystal's relaxation began in space group P-1 with 22 atoms in the primitive cell, and ended within 0.03 Å of the higher symmetry of space group C2/c.", "The ground state leaves out spin–orbit coupling, which is strong on Ru, and can change or remove the moments, and with them the order and any gap."]}, "run_times": {"this_property": ["HSE06 single point with band energies (44 atoms, 18 k-points, bands at 6 k-points, spin-polarised): 1.7 min on 32 vCPUs (AMD EPYC)."]}}